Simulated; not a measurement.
{"formula": "EuIr2", "space_group": "Fd-3m", "property": "Mössbauer parameters", "of": {"nucleus": "193Ir"}, "method": {"name": "r²SCAN", "program": "dft", "known_error": "These runs use the DFT code's usual PAW data, as the ground state did."}, "notes": ["The hyperfine field rests on the calculated magnetic order, leaves out its orbital and dipolar parts, which can be as large, and isn't given as a value. It has hardly been tested at this nucleus, and may be several times off.", "Spin–orbit coupling is left out, which can move the gradients at and beside Eu and Ir. In our tests it moved some heavy elements' by next to nothing, and Bi's in Bi₂Se₃ by over half.", "The gradients are those of the magnetic state, whose order, uneven filling of the orbitals or slight distortion can give a site a gradient or an asymmetry that the structure's symmetry forbids.", "The remaining notes are on the crystal's structure and ground state.", "r²SCAN puts Eu's filled 4f levels too high, which narrows the gap of a compound of divalent Eu or closes it, and its volume can be 5% too small. It also binds trivalent Eu too weakly, by about 0.6 eV for each Eu atom beyond its usual error, in our test against measurement.", "r²SCAN can give a metal moments that are too large, or that the real one lacks, and can choose the wrong order."], "structure": {"origin_choice": 2, "cell": {"a": 7.616}, "sites": [["Eu", "8a", 0.125, 0.125, 0.125], ["Ir", "16d", 0.5, 0.5, 0.5]], "relaxed_in": "r²SCAN", "starting_structure": "a calculated one from the Materials Project"}, "values": {"sites": {"Ir": {"isomer_shift_mm_per_s": 1.26, "quadrupole_splitting_mm_per_s": -3.51, "Vzz_1e21_V_per_m2": -22.8, "asymmetry": 0, "Vzz_axis": "along ⟨111⟩", "contact_hyperfine_field_T": null}}}, "ground_state": {"method": "r²SCAN", "program": "dft", "energy_above_hull_meV_per_atom": 0, "magnetic_order": "ferromagnetic"}, "notes_on_the_results": {"notes": ["The parameters are for atoms at rest. Velocities are for the γ ray of 73 keV. The splitting has the sign of eQVzz, for the ground level's tabulated quadrupole moment Q of +751 mb (Stone, IAEA, INDC(NDS)-0833, 2021).", "At Ir the calculation gives a contact hyperfine field of −24.2 T, counted as positive along the crystal's net spin moment.", "By Löwdin's projections in the DFT code, Ir's d orbitals hold 7.92 electrons, and dxy + dx²−y² − (dxz + dyz)/2 − dz² is +0.26, with z along the axis of Vzz. These counts move charge from anions to cations, so they compare only between sites with like neighbours, and to about 0.03 electron. A positive imbalance makes Vzz more positive, but uneven p orbitals, which aren't counted, often outweigh it.", "The isomer shift is against Ir metal, from the density at the nucleus by a straight line that is fitted to the measured shifts of 7 sites. So few sites make the known error itself unsure, and five of them are complex ions, which we calculated in salts of our own choice."]}, "run_times": {"this_property": ["r²SCAN single point with electric field gradients (6 atoms, 15×15×15 k-mesh, spin-polarised): 97 s on 4 vCPUs (Intel Xeon).", "r²SCAN single point with electric field gradients on a coarser k-mesh as a check (6 atoms, 12×12×12 k-mesh, spin-polarised): 2.1 min on 4 vCPUs (Intel Xeon).", "r²SCAN single point (6 atoms, 1,024 k-points, spin-polarised): 62 s on 4 vCPUs (AMD EPYC).", "Together these used 19 vCPU-minutes."]}}